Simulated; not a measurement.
{"formula": "NaMn2VF8", "space_group": "Cmmm", "property": "refractive index and optical absorption", "method": {"name": "r²SCAN+U by independent particles, moved to HSE06's gap, without excitons, local fields, phonons or spin–orbit coupling", "program": "dft", "known_error": "We have no test on magnets, and in our tests on 54 other crystals with direct gaps over 1.2 eV, it missed the refractive index measured below the gap by 3% on average."}, "notes": ["In a magnet one shift for all transitions is crude, and those within an ion's own shell, which colour many such crystals, are missing.", "The onsets share the error of HSE06's gap. In our tests on 44 magnetic insulators of 3d metals, HSE06 missed the measured gap, mostly an edge of absorption, by 0.7 eV on average, and was usually too wide.", "The remaining notes are on the crystal's structure and ground state.", "In our tests on five chlorides and bromides, the gap in r²SCAN with a U was up to 1.5 eV too narrow. We have tested no fluoride, whose gap may be several eV too narrow.", "r²SCAN+U can choose the wrong magnetic order, or give one to a crystal that really has none."], "caution": "Some of these results are doubtful; see the notes after them.", "values": {"refractive_index_at_long_wavelengths": 1.5, "electronic_permittivity": 2.25, "refractive_index_at_589_nm": 1.52, "refractive_index_at_589_nm_by_polarisation": {"along a": 1.56, "along b": 1.47, "along c": 1.53}, "birefringence_at_long_wavelengths": 0.074, "birefringence_at_589_nm": 0.092, "abbe_number": 35, "onset_of_direct_absorption_at_1_per_μm_eV": 3.79, "onset_above_band_gap_eV": 0.39, "onset_of_direct_absorption_at_10_per_μm_eV": 3.84, "direct_absorption_at_589_nm_per_μm": 0, "efficiency_of_an_ideal_solar_cell_0.5_μm_thick_by_direct_absorption_percent": 0.3}, "structure": {"cell": {"a": 6.868, "b": 6.886, "c": 6.575}, "sites": [["Na", "2a", 0, 0, 0], ["Mn", "4l", 0, 0.5, 0.248], ["V", "2d", 0, 0, 0.5], ["F", "4i", 0, 0.3134, 0], ["F", "4j", 0, 0.2942, 0.5], ["F", "8o", 0.1927, 0, 0.2881]], "relaxed_in": "r²SCAN+U (U = 1.7 eV on Mn and 1 eV on V)", "starting_structure": "a calculated one from the Alexandria database"}, "ground_state": {"method": "r²SCAN+U", "program": "dft", "energy_above_hull_meV_per_atom": 11, "magnetic_order": "antiferromagnetic"}, "notes_on_the_results": {"notes": ["Every transition is moved up by 1.51 eV, which makes the least direct gap 3.41 eV, as in HSE06. That is also its band gap, to within 0.02 eV.", "The transition across r²SCAN+U's least direct gap is forbidden or nearly so: its Kane energy 2|p|²/m is under 0.01 eV. No transition at that point up to 3.0 eV higher has a mean Kane energy of 1 eV.", "Direct absorption that is under 1 per μm, but can still matter in a thick piece, begins at the least direct gap of 3.41 eV.", "Some polarisation reaches 1 per μm at 3.77 eV, but from 4.24 to 4.78 eV none does, and only at 6.04 eV do they all. By axis, it is first reached at 3.77 eV along a, 6.04 eV along b and 3.90 eV along c. In between, the strongest absorption falls back to 0.00 per μm, at 4.39 eV.", "Up to 10 eV, the mean ε₂, smoothed by 0.1 eV, has 5 peaks, of which the lowest in energy and the most prominent are 0.76 at 3.9 eV, 1.3 at 5.9 eV, 0.42 at 7.2 eV and 0.45 at 8.0 eV.", "A weaker band lies below the main absorption, and the onset at 1 per μm may be either's."]}, "run_times": {"this_property": ["HSE06 single point with band energies (24 atoms, 36 k-points, bands at 8 k-points, spin-polarised): 85 s on 16 vCPUs (Intel Xeon).", "r²SCAN+U single point with independent-particle optics (24 atoms, 128 k-points, 207 bands, k·p interpolation between the k-points, spin-polarised): 2.4 min on 16 vCPUs (Intel Xeon).", "r²SCAN+U single point with independent-particle optics (24 atoms, 128 k-points, 1 k-point for the optics, 64 empty bands, spin-polarised): 45 s on 16 vCPUs (Intel Xeon).", "Together these used 73 vCPU-minutes."]}}